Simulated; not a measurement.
{"series": "the O vacancy in a stack of Al₂O₃ on Al₀.₂₅Ga₀.₇₅N(0001), by its depth at interface 1, the Ga face, (0001), of Al₀.₂₅Ga₀.₇₅N under Al₂O₃", "what_changes": "its depth, and with it the local bonds and strain, and the potential of any built-in field, which in a glass is an accident of this small cell", "about": "These values are gathered from the members' own records, and the series may have further members that aren't given here. A pair of members is compared in the methods that have both. The methods disagree on it if two put it in opposite orders, each by more than any stated margin, and it's otherwise too close to tell if one is within that margin. Signs are counted likewise. A percentage is null where the mean size is within the margin. Agreement between methods doesn't show that they're right.", "quantities": [{"quantity": "the level +2/+1, in eV over the valence edge of Al₀.₂₅Ga₀.₇₅N", "methods_and_checks": ["Plane-wave PAW DFT, with waves that fade out about a cutoff of 510 eV and end at 561, the one k-point (¼, ¼, ¼) and 0.01 eV of Gaussian smearing. The meta-GGA r²SCAN and the screened hybrid HSE06 each relaxed all the atoms, at a fixed lattice. Each cell is a periodic stack of 200 to 350 atoms or so, and a charge's images are corrected for in a model of layered dielectrics. Each charge has the lowest form that a search found near that site with the charge kept at the defect. Where a level lies outside the stack's gap, one of its charges is only metastable, and may lie several eV over a form that gives its carrier to the bands. A layer's band edges are calculated apart, in the same functional on a k-mesh, and lined up by the potential at its inner atoms. They are the bulk material's, and lack a thin layer's confinement, though a monolayer's are those of the lone sheet. A crystal's have r²SCAN's shift from spin–orbit coupling, which nothing else has, and a glass's lie in the tails of its bands. Against 10 measured levels of dangling bonds at Si and SiC under SiO₂, HSE06 was 0.58 eV off on average (28% of the gap). That failed our check, as it did no better between like cases than predicting no change. On Si its +1/0 levels were on average 0.31 eV too low (28%), and its 0/−1 levels 0.13 eV too high (12%). On SiC those of a C adatom over a second-layer C, which may not be the measured centre, were 2.01 eV too high (62%). On the hollow site, which was tried afterwards, its +1/0 level was 0.43 eV too low (13%), and its 0/−1 level 0.92 eV too high (28%). Against 46 measured levels of main-group defects in bulk crystals, placed in the middle of such stacks' channels, HSE06 gave a value for 43, and was 0.13 eV off on average (7% of the gap). That missed our marks, but beat predicting no change between like cases. Against 24 measured levels of transition metals placed likewise, HSE06 was 0.18 eV off on average (13% of the gap). That passed our check. Against 9 measured levels in insulators, which are less surely assigned, HSE06 gave a value for 7, and was 0.54 eV off on average (8% of the insulator's calculated gap), mostly too low. That missed our marks, but beat predicting no change between like cases. Against 36 measured valence offsets at insulators, HSE06 was 0.73 eV off on average (36% of their size), mostly too low. That missed our marks, but beat predicting no change between like cases. HSE06's isotropic hyperfine couplings were a median of 22% from 9 measured ones. That missed our marks, but beat predicting no change between like cases. On Al₂O₃ on Al₀.₂₅Ga₀.₇₅N(0001): The disorder of so small a cell leaves a built-in field of about 0.6 V/nm in the film, in HSE06, which shifts its levels with depth. The Al₂O₃ has partly ordered, following the crystal, with its O in five planes, so it is no true glass, though its band edges are taken as the glass's. No vacancy was annealed. An ionic glass can close up around an ionised one, so charge +2 may reach lower forms, which would raise its levels. In two bulk cells of amorphous IGZO, anneals gained 0.5 to 0.9 eV, though much of that may have been the glass's own ageing."], "members": [{"member": "0.8 Å into the amorphous Al₂O₃ from interface 1, the Ga face, (0001), of Al₀.₂₅Ga₀.₇₅N under Al₂O₃ (at O161, which was bonded to two Al and one Ga)", "note": "In HSE06 these two charges are never the lowest together. In r²SCAN charge +2 lies 0.18 eV lower, by its relaxation alone, once the defect has moved to a site nearby, which isn't counted here.", "HSE06": 2.42, "HISS": 2.91, "TASK": 1.93, "r²SCAN": 1.76}, {"member": "1.1 Å into the amorphous Al₂O₃ from interface 1, the Ga face, (0001), of Al₀.₂₅Ga₀.₇₅N under Al₂O₃ (at O164, which was bonded to two Al and one Ga)", "note": "In HSE06 these two charges are never the lowest together.", "HSE06": 2.61, "HISS": 3.14, "TASK": 2.04, "r²SCAN": 1.92}, {"member": "2.7 Å into the amorphous Al₂O₃ from interface 1, the Ga face, (0001), of Al₀.₂₅Ga₀.₇₅N under Al₂O₃ (at O234, which was bonded to four Al)", "note": "In HSE06 these two charges are never the lowest together. In HSE06 these atoms have left their sites in the clean stack, by up to 2.3 Å: in charge 0, Al189 and Al276. The energies and levels of such a charge include that rearrangement. A cell of twice the area moves HSE06's energy of charge +2 by +0.20 eV, so the values aren't converged to better than that.", "HSE06": 4.23, "HISS": 4.85, "TASK": 3.97, "r²SCAN": 3.61}, {"member": "3.0 Å into the amorphous Al₂O₃ from interface 1, the Ga face, (0001), of Al₀.₂₅Ga₀.₇₅N under Al₂O₃ (at O267, which was bonded to four Al)", "HSE06": 3.22, "HISS": 3.77, "TASK": 2.98, "r²SCAN": 2.6}, {"member": "3.6 Å into the amorphous Al₂O₃ from interface 1, the Ga face, (0001), of Al₀.₂₅Ga₀.₇₅N under Al₂O₃ (at O246, which was bonded to three Al)", "note": "In HSE06 these two charges are never the lowest together. In charge +2 and +1 the atoms ended in different forms in HSE06 and r²SCAN, so part of their difference is one of structure. In HSE06's charge +2 and +1 the stack has rebonded well beyond the defect, and an atom over 5 Å away has moved by over 1 Å. Its energy and levels include that rearrangement. A cell of twice the area moves HSE06's energy of charge +2 by +0.30 eV and +1 by +0.18 eV, so the values aren't converged to better than that.", "HSE06": 3.09, "HISS": 3.68, "TASK": 2.73, "r²SCAN": 2.44}, {"member": "4.8 Å into the amorphous Al₂O₃ from interface 1, the Ga face, (0001), of Al₀.₂₅Ga₀.₇₅N under Al₂O₃ (at O207, which was bonded to three Al)", "note": "In r²SCAN charge +2 lies 2.91 eV lower, by its relaxation alone, once the defect has moved to a site nearby, which isn't counted here. In charge +2 the atoms ended in different forms in HSE06 and r²SCAN, so part of their difference is one of structure. A cell of twice the area moves HSE06's energy of charge +2 by -0.19 eV, so the values aren't converged to better than that. In a cell of twice the area, charge +2 relaxed to other bonds, which is part of its change there.", "HSE06": 2.38, "HISS": 2.93, "TASK": 1.71, "r²SCAN": 1.28}], "agreement": {"margin": 0.05, "HISS against HSE06": {"on_each_member's_sign": {"agree": 6, "disagree": 0}, "on_each_pair's_order": {"agree": 14, "disagree": 0, "too_close_to_tell": 1}, "mean_difference": 0.555, "mean_absolute_difference_as_percent_of_the_mean_size": 18.6, "mean_absolute_difference_in_changes_between_members_as_percent_of_their_mean_size": 6.8}, "TASK against HSE06": {"on_each_member's_sign": {"agree": 6, "disagree": 0}, "on_each_pair's_order": {"agree": 14, "disagree": 0, "too_close_to_tell": 1}, "mean_difference": -0.432, "mean_absolute_difference_as_percent_of_the_mean_size": 14.4, "mean_absolute_difference_in_changes_between_members_as_percent_of_their_mean_size": 26.5}, "r²SCAN against HSE06": {"on_each_member's_sign": {"agree": 6, "disagree": 0}, "on_each_pair's_order": {"agree": 14, "disagree": 0, "too_close_to_tell": 1}, "mean_difference": -0.723, "mean_absolute_difference_as_percent_of_the_mean_size": 24.2, "mean_absolute_difference_in_changes_between_members_as_percent_of_their_mean_size": 21.6}}}, {"quantity": "the level +2/0, in eV over the valence edge of Al₀.₂₅Ga₀.₇₅N", "methods_and_checks": ["Plane-wave PAW DFT, with waves that fade out about a cutoff of 510 eV and end at 561, the one k-point (¼, ¼, ¼) and 0.01 eV of Gaussian smearing. The meta-GGA r²SCAN and the screened hybrid HSE06 each relaxed all the atoms, at a fixed lattice. Each cell is a periodic stack of 200 to 350 atoms or so, and a charge's images are corrected for in a model of layered dielectrics. Each charge has the lowest form that a search found near that site with the charge kept at the defect. Where a level lies outside the stack's gap, one of its charges is only metastable, and may lie several eV over a form that gives its carrier to the bands. A layer's band edges are calculated apart, in the same functional on a k-mesh, and lined up by the potential at its inner atoms. They are the bulk material's, and lack a thin layer's confinement, though a monolayer's are those of the lone sheet. A crystal's have r²SCAN's shift from spin–orbit coupling, which nothing else has, and a glass's lie in the tails of its bands. Against 10 measured levels of dangling bonds at Si and SiC under SiO₂, HSE06 was 0.58 eV off on average (28% of the gap). That failed our check, as it did no better between like cases than predicting no change. On Si its +1/0 levels were on average 0.31 eV too low (28%), and its 0/−1 levels 0.13 eV too high (12%). On SiC those of a C adatom over a second-layer C, which may not be the measured centre, were 2.01 eV too high (62%). On the hollow site, which was tried afterwards, its +1/0 level was 0.43 eV too low (13%), and its 0/−1 level 0.92 eV too high (28%). Against 46 measured levels of main-group defects in bulk crystals, placed in the middle of such stacks' channels, HSE06 gave a value for 43, and was 0.13 eV off on average (7% of the gap). That missed our marks, but beat predicting no change between like cases. Against 24 measured levels of transition metals placed likewise, HSE06 was 0.18 eV off on average (13% of the gap). That passed our check. Against 9 measured levels in insulators, which are less surely assigned, HSE06 gave a value for 7, and was 0.54 eV off on average (8% of the insulator's calculated gap), mostly too low. That missed our marks, but beat predicting no change between like cases. Against 36 measured valence offsets at insulators, HSE06 was 0.73 eV off on average (36% of their size), mostly too low. That missed our marks, but beat predicting no change between like cases. HSE06's isotropic hyperfine couplings were a median of 22% from 9 measured ones. That missed our marks, but beat predicting no change between like cases. On Al₂O₃ on Al₀.₂₅Ga₀.₇₅N(0001): The disorder of so small a cell leaves a built-in field of about 0.6 V/nm in the film, in HSE06, which shifts its levels with depth. The Al₂O₃ has partly ordered, following the crystal, with its O in five planes, so it is no true glass, though its band edges are taken as the glass's. No vacancy was annealed. An ionic glass can close up around an ionised one, so charge +2 may reach lower forms, which would raise its levels. In two bulk cells of amorphous IGZO, anneals gained 0.5 to 0.9 eV, though much of that may have been the glass's own ageing."], "members": [{"member": "0.8 Å into the amorphous Al₂O₃ from interface 1, the Ga face, (0001), of Al₀.₂₅Ga₀.₇₅N under Al₂O₃ (at O161, which was bonded to two Al and one Ga)", "note": "In r²SCAN charge +2 lies 0.18 eV lower, by its relaxation alone, once the defect has moved to a site nearby, which isn't counted here.", "HSE06": 2.37, "HISS": 2.88, "TASK": 1.86, "r²SCAN": 1.75}, {"member": "1.1 Å into the amorphous Al₂O₃ from interface 1, the Ga face, (0001), of Al₀.₂₅Ga₀.₇₅N under Al₂O₃ (at O164, which was bonded to two Al and one Ga)", "HSE06": 2.61, "HISS": 3.19, "TASK": 2.07, "r²SCAN": 1.96}, {"member": "2.7 Å into the amorphous Al₂O₃ from interface 1, the Ga face, (0001), of Al₀.₂₅Ga₀.₇₅N under Al₂O₃ (at O234, which was bonded to four Al)", "note": "In HSE06 these atoms have left their sites in the clean stack, by up to 2.3 Å: in charge 0, Al189 and Al276. The energies and levels of such a charge include that rearrangement. A cell of twice the area moves HSE06's energy of charge +2 by +0.20 eV, so the values aren't converged to better than that.", "HSE06": 3.39, "HISS": 3.9, "TASK": 3.29, "r²SCAN": 2.88}, {"member": "3.6 Å into the amorphous Al₂O₃ from interface 1, the Ga face, (0001), of Al₀.₂₅Ga₀.₇₅N under Al₂O₃ (at O246, which was bonded to three Al)", "note": "In charge +2 and +1 the atoms ended in different forms in HSE06 and r²SCAN, so part of their difference is one of structure. In HSE06's charge +2 and +1 the stack has rebonded well beyond the defect, and an atom over 5 Å away has moved by over 1 Å. Its energy and levels include that rearrangement. A cell of twice the area moves HSE06's energy of charge +2 by +0.30 eV and +1 by +0.18 eV, so the values aren't converged to better than that.", "HSE06": 3.06, "HISS": 3.69, "TASK": 2.69, "r²SCAN": 2.5}], "agreement": {"margin": 0.05, "HISS against HSE06": {"on_each_member's_sign": {"agree": 4, "disagree": 0}, "on_each_pair's_order": {"agree": 6, "disagree": 0}, "mean_difference": 0.557, "mean_absolute_difference_as_percent_of_the_mean_size": 19.5, "mean_absolute_difference_in_changes_between_members_as_percent_of_their_mean_size": 12.3}, "TASK against HSE06": {"on_each_member's_sign": {"agree": 4, "disagree": 0}, "on_each_pair's_order": {"agree": 6, "disagree": 0}, "mean_difference": -0.38, "mean_absolute_difference_as_percent_of_the_mean_size": 13.3, "mean_absolute_difference_in_changes_between_members_as_percent_of_their_mean_size": 41.6}, "r²SCAN against HSE06": {"on_each_member's_sign": {"agree": 4, "disagree": 0}, "on_each_pair's_order": {"agree": 6, "disagree": 0}, "mean_difference": -0.585, "mean_absolute_difference_as_percent_of_the_mean_size": 20.5, "mean_absolute_difference_in_changes_between_members_as_percent_of_their_mean_size": 13.7}}}, {"quantity": "the level +1/0, in eV over the valence edge of Al₀.₂₅Ga₀.₇₅N", "methods_and_checks": ["Plane-wave PAW DFT, with waves that fade out about a cutoff of 510 eV and end at 561, the one k-point (¼, ¼, ¼) and 0.01 eV of Gaussian smearing. The meta-GGA r²SCAN and the screened hybrid HSE06 each relaxed all the atoms, at a fixed lattice. Each cell is a periodic stack of 200 to 350 atoms or so, and a charge's images are corrected for in a model of layered dielectrics. Each charge has the lowest form that a search found near that site with the charge kept at the defect. Where a level lies outside the stack's gap, one of its charges is only metastable, and may lie several eV over a form that gives its carrier to the bands. A layer's band edges are calculated apart, in the same functional on a k-mesh, and lined up by the potential at its inner atoms. They are the bulk material's, and lack a thin layer's confinement, though a monolayer's are those of the lone sheet. A crystal's have r²SCAN's shift from spin–orbit coupling, which nothing else has, and a glass's lie in the tails of its bands. Against 10 measured levels of dangling bonds at Si and SiC under SiO₂, HSE06 was 0.58 eV off on average (28% of the gap). That failed our check, as it did no better between like cases than predicting no change. On Si its +1/0 levels were on average 0.31 eV too low (28%), and its 0/−1 levels 0.13 eV too high (12%). On SiC those of a C adatom over a second-layer C, which may not be the measured centre, were 2.01 eV too high (62%). On the hollow site, which was tried afterwards, its +1/0 level was 0.43 eV too low (13%), and its 0/−1 level 0.92 eV too high (28%). Against 46 measured levels of main-group defects in bulk crystals, placed in the middle of such stacks' channels, HSE06 gave a value for 43, and was 0.13 eV off on average (7% of the gap). That missed our marks, but beat predicting no change between like cases. Against 24 measured levels of transition metals placed likewise, HSE06 was 0.18 eV off on average (13% of the gap). That passed our check. Against 9 measured levels in insulators, which are less surely assigned, HSE06 gave a value for 7, and was 0.54 eV off on average (8% of the insulator's calculated gap), mostly too low. That missed our marks, but beat predicting no change between like cases. Against 36 measured valence offsets at insulators, HSE06 was 0.73 eV off on average (36% of their size), mostly too low. That missed our marks, but beat predicting no change between like cases. HSE06's isotropic hyperfine couplings were a median of 22% from 9 measured ones. That missed our marks, but beat predicting no change between like cases. On Al₂O₃ on Al₀.₂₅Ga₀.₇₅N(0001): The disorder of so small a cell leaves a built-in field of about 0.6 V/nm in the film, in HSE06, which shifts its levels with depth. The Al₂O₃ has partly ordered, following the crystal, with its O in five planes, so it is no true glass, though its band edges are taken as the glass's. No vacancy was annealed. An ionic glass can close up around an ionised one, so charge +2 may reach lower forms, which would raise its levels. In two bulk cells of amorphous IGZO, anneals gained 0.5 to 0.9 eV, though much of that may have been the glass's own ageing."], "members": [{"member": "0.8 Å into the amorphous Al₂O₃ from interface 1, the Ga face, (0001), of Al₀.₂₅Ga₀.₇₅N under Al₂O₃ (at O161, which was bonded to two Al and one Ga)", "note": "In HSE06 these two charges are never the lowest together. In r²SCAN charge +2 lies 0.18 eV lower, by its relaxation alone, once the defect has moved to a site nearby, which isn't counted here.", "HSE06": 2.32, "HISS": 2.85, "TASK": 1.8, "r²SCAN": 1.74}, {"member": "1.1 Å into the amorphous Al₂O₃ from interface 1, the Ga face, (0001), of Al₀.₂₅Ga₀.₇₅N under Al₂O₃ (at O164, which was bonded to two Al and one Ga)", "note": "In HSE06 these two charges are never the lowest together.", "HSE06": 2.6, "HISS": 3.25, "TASK": 2.09, "r²SCAN": 2.0}, {"member": "2.7 Å into the amorphous Al₂O₃ from interface 1, the Ga face, (0001), of Al₀.₂₅Ga₀.₇₅N under Al₂O₃ (at O234, which was bonded to four Al)", "note": "In HSE06 these two charges are never the lowest together. In HSE06 these atoms have left their sites in the clean stack, by up to 2.3 Å: in charge 0, Al189 and Al276. The energies and levels of such a charge include that rearrangement. A cell of twice the area moves HSE06's energy of charge +2 by +0.20 eV, so the values aren't converged to better than that.", "HSE06": 2.56, "HISS": 2.96, "TASK": 2.62, "r²SCAN": 2.15}, {"member": "3.0 Å into the amorphous Al₂O₃ from interface 1, the Ga face, (0001), of Al₀.₂₅Ga₀.₇₅N under Al₂O₃ (at O267, which was bonded to four Al)", "HSE06": 3.35, "HISS": 4.0, "TASK": 3.04, "r²SCAN": 2.82}, {"member": "3.6 Å into the amorphous Al₂O₃ from interface 1, the Ga face, (0001), of Al₀.₂₅Ga₀.₇₅N under Al₂O₃ (at O246, which was bonded to three Al)", "note": "In HSE06 these two charges are never the lowest together. In charge +2 and +1 the atoms ended in different forms in HSE06 and r²SCAN, so part of their difference is one of structure. In HSE06's charge +2 and +1 the stack has rebonded well beyond the defect, and an atom over 5 Å away has moved by over 1 Å. Its energy and levels include that rearrangement. A cell of twice the area moves HSE06's energy of charge +2 by +0.30 eV and +1 by +0.18 eV, so the values aren't converged to better than that.", "HSE06": 3.03, "HISS": 3.71, "TASK": 2.65, "r²SCAN": 2.57}, {"member": "4.8 Å into the amorphous Al₂O₃ from interface 1, the Ga face, (0001), of Al₀.₂₅Ga₀.₇₅N under Al₂O₃ (at O207, which was bonded to three Al)", "note": "In r²SCAN charge +2 lies 2.91 eV lower, by its relaxation alone, once the defect has moved to a site nearby, which isn't counted here. In charge +2 the atoms ended in different forms in HSE06 and r²SCAN, so part of their difference is one of structure. A cell of twice the area moves HSE06's energy of charge +2 by -0.19 eV, so the values aren't converged to better than that. In a cell of twice the area, charge +2 relaxed to other bonds, which is part of its change there.", "HSE06": 2.51, "HISS": 3.12, "TASK": 2.29, "r²SCAN": 2.05}], "agreement": {"margin": 0.05, "HISS against HSE06": {"on_each_member's_sign": {"agree": 6, "disagree": 0}, "on_each_pair's_order": {"agree": 13, "disagree": 0, "too_close_to_tell": 2}, "mean_difference": 0.587, "mean_absolute_difference_as_percent_of_the_mean_size": 21.5, "mean_absolute_difference_in_changes_between_members_as_percent_of_their_mean_size": 26.7}, "TASK against HSE06": {"on_each_member's_sign": {"agree": 6, "disagree": 0}, "on_each_pair's_order": {"agree": 11, "disagree": 1, "too_close_to_tell": 3}, "mean_difference": -0.313, "mean_absolute_difference_as_percent_of_the_mean_size": 12.2, "mean_absolute_difference_in_changes_between_members_as_percent_of_their_mean_size": 56.9}, "r²SCAN against HSE06": {"on_each_member's_sign": {"agree": 6, "disagree": 0}, "on_each_pair's_order": {"agree": 12, "disagree": 0, "too_close_to_tell": 3}, "mean_difference": -0.507, "mean_absolute_difference_as_percent_of_the_mean_size": 18.6, "mean_absolute_difference_in_changes_between_members_as_percent_of_their_mean_size": 20.4}}}, {"quantity": "the formation energy of charge +2, in eV, with atoms exchanged with their elements and the Fermi level at the valence edge of Al₀.₂₅Ga₀.₇₅N"}, {"quantity": "the formation energy of charge +1, in eV, with atoms exchanged with their elements and the Fermi level at the valence edge of Al₀.₂₅Ga₀.₇₅N"}, {"quantity": "the formation energy of charge 0, in eV, with atoms exchanged with their elements"}]}